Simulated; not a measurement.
{"formula": "MnTi2(PO4)3", "space_group": "R-3c", "property": "effective masses", "method": {"name": "r²SCAN+U without spin–orbit coupling or phonons, as the bare bands' conductivity masses, averaged over each edge's carriers at 300 K", "program": "The DFT code and BoltzTraP2 26.3.1"}, "notes": ["A carrier's mass is the harmonic mean over directions.", "The distance to the next band is the least at one k-point, among the states within 0.1 eV of the edge.", "A density-of-states mass is that of one band with both spins which would hold as many carriers.", "The moments are held in their order, which a real crystal may have lost at 300 K. Another order, even of nearly the same energy, can halve or double a heavy mass.", "Values are capped at 50 mₑ. A heavier mass is only rough, and the interpolation's noise can make it far too light.", "These masses can depend strongly on the U, and with the same U two codes differed by a quarter in one of our tests. Real carriers in such a crystal may hop as small polarons, which are left out.", "Coordinates of k are in the reciprocal axes of the conventional cell.", "The remaining notes are on the crystal's structure and ground state.", "In our tests on oxides, the gap in r²SCAN with a U missed measured ones by 0.5 eV on average, and was about as often too wide as too narrow.", "r²SCAN+U can choose the wrong magnetic order, or give one to a crystal that really has none."], "caution": "Some of these results are doubtful; see the notes after them.", "values": {"electron_mass_mₑ": 10, "electron_masses_by_direction_mₑ": {"in the ab plane": "over 50", "along c": 3.7}, "electron_density_of_states_mass_mₑ": 11, "effective_density_of_conduction_states_at_300_K_per_cm3": 9.7e+20, "conduction_bottom_at": "near k = (0.01, 0, 0.93)", "distance_to_the_next_conduction_band_of_its_spin_eV": 0.0, "distance_to_the_conduction_bottom_of_the_other_spin_eV": 1.25, "hole_mass_mₑ": 4.4, "hole_masses_by_direction_mₑ": {"in the ab plane": 10, "along c": 2.1}, "hole_density_of_states_mass_mₑ": 4.6, "effective_density_of_valence_states_at_300_K_per_cm3": 2.5e+20, "valence_top_at": "near k = (0.01, 0, 0.93)", "distance_to_the_next_valence_band_of_its_spin_eV": 0.02, "distance_to_the_valence_top_of_the_other_spin_eV": 2.31}, "structure": {"cell": {"a": 8.623, "c": 20.936}, "sites": [["Mn", "6b", 0, 0, 0], ["Ti", "12c", 0, 0, 0.1445], ["P", "18e", 0.2934, 0, 0.25], ["O", "36f", -0.003, 0.1914, 0.1901], ["O", "36f", 0.0196, 0.1856, 0.9219]], "relaxed_in": "r²SCAN+U (U = 1.7 eV on Mn and 1.4 eV on Ti)", "starting_structure": "a calculated one from the Materials Project"}, "ground_state": {"method": "r²SCAN+U", "program": "dft", "energy_above_hull_meV_per_atom": 1, "magnetic_order": "ferrimagnetic", "kind_of_order_is_decided_in_this_method": false}, "notes_on_the_results": {"notes": ["Electrons, whose edge lies at a point near k = (0.01, 0, 0.93): 75 mₑ in the ab plane and 3.67 along c, with a harmonic mean of 10.0. Their density-of-states mass, that of one band with both spins which would hold as many carriers as all their valleys do, is 11.4 mₑ. At the edge's own wavevector, the next band of its spin lies 0.07 eV higher. Among the states within 0.1 eV of the edge, that vertical distance falls to zero. The other spin's edge lies about 1.25 eV higher.", "The gap of these bands, 0.22 eV, is well under HSE06's, 0.41, but HSE06 can overstate the gaps of such compounds, so either may be the nearer.", "The real crystal may be a metal, without these band edges.", "A check of the slopes at some points suggests that the interpolation makes the electrons about 13% too heavy.", "The remaining notes are on the crystal's structure and ground state.", "The magnetic order is undecided, since the lowest states are too close to rank with confidence."], "on_the_method": {"known_error": "We have no test on magnets or on bands as narrow as its electrons' and holes', whose masses depend strongly on the functional and the U, and whose real carriers often hop as small polarons."}}, "run_times": {"this_property": ["r²SCAN+U single point with band energies, 7 runs (36 atoms, 108 k-points, spin-polarised): from 18 s (bands at 2 k-points) to 2.0 min (bands at 320 k-points) on 16 vCPUs (AMD EPYC), summing to 7.7 min.", "BoltzTraP2, band interpolation and Boltzmann transport (36 atoms, 4 bands, 422 irreducible k-points): 8 s on 4 vCPUs (AMD EPYC).", "Together these used 2.1 vCPU-hours."]}}